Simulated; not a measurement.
{"formula": "Sr8AsP3I4", "space_group": "R-3m", "property": "Bader charges", "method": {"name": "r²SCAN+rVV10, with Bader's analysis of the density", "program": "our DFT code", "known_error": "In our tests on over 100 crystals, our DFT code's and VASP's mean charges of an element differed by 0.01 e in the median, and by about 0.3 e at most, in perchlorates, where our DFT code's match a calculation with all the electrons."}, "notes": ["A Bader charge is not an oxidation state: in a salt it's usually smaller, and in an alloy it also counts how the atoms share the space.", "Our own script averages the atoms' charges, and gives any maximum of the density on a bond between two like atoms of a non-metal or metalloid to those atoms.", "The values leave out spin–orbit coupling.", "The remaining notes are on the crystal's structure and ground state.", "The gap in r²SCAN+rVV10 is typically 20 to 30% too narrow, by our tests."], "values": {"mean_charges_e": {"Sr": 1.45, "As": -2.02, "P": -2.05, "I": -0.85}, "mean_basin_volumes_Å3": {"Sr": 20.8, "As": 45.8, "P": 43.6, "I": 52.0}}, "structure": {"cell": {"a": 9.054, "c": 23.289}, "sites": [["Sr", "6c", 0, 0, 0.268], ["Sr", "18h", 0.165, 0.835, 0.601], ["As", "3a", 0, 0, 0], ["P", "9e", 0.5, 0, 0], ["I", "3b", 0, 0, 0.5], ["I", "9d", 0.5, 0, 0.5]], "relaxed_in": "r²SCAN+rVV10", "starting_structure": "a calculated one from the Alexandria database"}, "ground_state": {"method": "r²SCAN+rVV10", "program": "our DFT code", "energy_above_hull_meV_per_atom": 1, "magnetic_order": "none"}, "run_times": {"this_property": ["Our DFT code, r²SCAN+rVV10 single point with Bader charges (16 atoms, 4×4×4 k-mesh): 27 s on 4 vCPUs (AMD EPYC)."]}}